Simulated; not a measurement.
{"formula": "TiCo3H", "space_group": "Pm-3m", "property": "orbital make-up of the electronic states", "method": {"name": "r²SCAN, with Löwdin's projections of the states", "program": "our DFT code", "known_error": "In our tests on 61 crystals, our DFT code and VASP agreed within 0.05 eV on a centre and 1 point on a share nine times in ten, but another choice of orbitals often changes a share by 10 to 60% of itself, and typically moves a centre by 0.1 eV, or by 0.3 for an early metal's d and 0.7 for a metal's p."}, "notes": ["Our DFT code projects the states on free atoms' orbitals, made orthogonal by Löwdin's method, and our own script averages over energy, so counts and shares are approximate.", "A shell's centre is the mean energy of the middle 80% of its filled states, over all its element's atoms, and its marks are the means around their 10% and 90% points. Its count includes its share of the bonds, so a formally empty shell has one too.", "Energies are from the Fermi level, and states are counted down to −12 eV, or −17 for Ti 3d. A shell may have gaps between its marks, so its centre is a mean and needn't be a level. Weight in a distant band can pull a mark far out, and the centre too.", "Densities of states are of both spins, and are converged to about 5%, except beside narrow peaks and in dips. Those at the Fermi level are averaged over about 0.1 eV, so beside a steep edge they take in its tail.", "The rest of the states lies in shells that aren't named, such as most elements' outer s, or in no orbital, as between the atoms. Most metals' empty p shells aren't projected on, so their neighbours' counts and shares take in part of that weight.", "The remaining notes are on the crystal's structure and ground state.", "r²SCAN can give a metal moments that are too large, or that the real one lacks, and can choose the wrong order.", "r²SCAN puts the magnetic metals Cr, Fe and Co too low in energy beside many of their compounds, so this crystal's energy above the hull may be too high."], "structure": {"cell": {"a": 3.613}, "sites": [["Ti", "1a", 0, 0, 0], ["Co", "3c", 0, 0.5, 0.5], ["H", "1b", 0.5, 0.5, 0.5]], "relaxed_in": "r²SCAN", "starting_structure": "a calculated one from the Open Quantum Materials Database"}, "values": {"filled_shells": {"Ti 3d": {"electrons_per_atom": 2.9, "centre_eV": -2.47, "lower_mark_eV": -4.3, "upper_mark_eV": -0.8}, "Co 3d": {"electrons_per_atom": 7.9, "centre_eV": -2.06, "lower_mark_eV": -4.0, "upper_mark_eV": -0.6}, "H 1s": {"electrons_per_atom": 1.2, "centre_eV": -8.58, "lower_mark_eV": -10.0, "upper_mark_eV": -5.0}}, "states_at_the_fermi_level_per_eV_per_atom": 0.48, "mean_states_per_eV_per_atom_in_ranges_from_the_fermi_level": {"−1.5 to 0 eV": 1.33, "−0.3 to 0 eV": 0.69, "0 to 0.3 eV": 0.29, "0 to 1.5 eV": 0.55}, "shares_at_the_fermi_level_percent": {"Co 3d": 88, "Ti 3d": 5, "the rest": 7}, "states_at_the_fermi_level_per_eV_per_atom_of_its_element": {"Ti 3d": 0.11, "Co 3d": 0.7, "H 1s": 0.009}}, "ground_state": {"method": "r²SCAN", "program": "our DFT code", "energy_above_hull_meV_per_atom": 93, "magnetic_order": "ferrimagnetic"}, "notes_on_the_results": {"notes": ["Within 1.5 eV of the Fermi level the density of states, per eV and atom and averaged over about 0.1 eV, is highest (1.97) at −1.45 eV. Within 1.5 eV of the Fermi level it is lowest (0.22) at +0.30 eV."]}, "run_times": {"this_property": ["Our DFT code, r²SCAN single point with density of states (5 atoms, 10×10×10 k-mesh, 18×18×18 k-mesh for the density of states, spin-polarised): 37 s on 4 vCPUs (Intel Xeon)."]}}